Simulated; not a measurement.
{"material": "Zr₂Rh on H-terminated diamond(111)", "family": "contacts to diamond", "design": {"semiconductor": "diamond", "face": "(111)", "contact": "Zr2Rh", "termination": "H"}, "name": "Zr₂Rh on H-terminated diamond(111)", "semiconductor": "diamond", "semiconductor_face": "(111)", "contact": "Zr2Rh", "contact_structure": "relaxed from COD 1524522", "contact_space_group": "I4/mcm", "spin": "none, so any magnetic order is left out", "terminating_element": "H", "segregated_element": null, "method": "Periodic cells of alternating semiconductor and contact, each with two interfaces and its own orientation of the contact, which takes the strain. The learned potential PET-MAD chose each cell's endings and arrangement. Our DFT code then relaxed all but the semiconductor's middle in r²SCAN (PAW, 480 eV). A barrier joins r²SCAN's Fermi level to the bulk's HSE06 band edges through the electrostatic potential in that middle, with spin–orbit coupling in the valence edge. It and the interface energy are means of the cell's two interfaces. The interface energy is against the bulk semiconductor and the strained contact, whose strain energy is the learned potential's, at the chemical potentials given, which are in the middle of any range that is left free, and against the pure element for any added atoms. That with no reservoir has each cell at the potentials that favour it least, of those that the two crystals allow. A relaxation has settled once its forces are under 0.12 eV/Å and the next step promises under 0.03 eV, or once they are under 0.35 eV/Å and two steps have gained under 0.03 eV.", "check_against_measurements": {"summary": "This method failed its comparison with measurements on such contacts. Against published hole barriers of 38 contacts on bare or terminated diamond, it was 0.62 eV off (root mean square), and 0.31 eV too high on average. The difference between two contacts or terminations was 0.66 eV off, which ties with the 0.67 eV of predicting none. Compounds and interface energies are unchecked. That comparison came before terminated faces were made to keep their order, and a rerun of most of those cases was no better. The calculated gap is 5.30 eV, against a measured 5.47 (as quoted by Baumann and Nemanich, Journal of Applied Physics 83, 2072, 1998). So these values are this method's, and aren't known to be a real contact's.", "properties": {}}, "notes": ["with one cell, the barrier is that of the arrangement found, and another search could give a different one", "every interface is clean and at 0 K; the search lets the outer 3 to 4 Å of each crystal mix, which for a reactive metal can take up most or all of the contact, as that may be only 11 Å thick", "the search is short and can miss the lowest arrangement, and the barriers have no image lowering or band bending", "the k-mesh is shifted to leave out the zone's centre, so states at a band's very edge aren't sampled; a negative barrier means that the Fermi level lies in the band, and its size is rough", "VASP supplied the band edges' small steps from the k-mesh to the true extrema, and the spin–orbit shift", "each face has one terminating atom for each of its outer atoms, and the search favoured arrangements that keep that layer on it under the contact"], "electron_barrier_eV": 4.11, "hole_barrier_eV": 1.18, "hse06_band_gap_eV": 5.3, "interface_energy_J_per_m2": 0.76, "interface_energy_with_no_reservoir_J_per_m2": 0.93, "values_are": "means over the cells", "cells_without_a_result": 0, "barrier_standard_error_eV": 0.14, "barrier_standard_error_is": "from the 0.14 eV by which such a contact's cells usually scatter", "chemical_potentials_against_the_elements_eV": {"C": 0.0, "Zr": -0.44, "Rh": -0.89}, "cells": [{"contact_face": "(112)", "contact_strains_percent": [-5.0, -6.6], "area_angstrom2": 43.9, "formula": "C176H16Rh10Zr18", "electron_barrier_eV": 4.11, "hole_barrier_eV": 1.18, "interface_energy_J_per_m2": 0.76, "k_mesh": [6, 4, 1], "largest_force_eV_per_angstrom": 0.15, "relaxation_settled": true, "thickest_mixed_layer_angstrom": 0.0, "contact_atoms": 28, "contact_atoms_over_3.6_angstrom_from_the_semiconductors": 28, "structure_from_the_learned_potential": {"lattice_angstrom": [[5.035, 0.0, 0.0], [0.0, 8.722, 0.0], [2.314, -2.403, 38.332]], "species": ["Zr", "Zr", "Zr", "Rh", "Zr", "Rh", "H", "H", "H", "H", "H", "H", "H", "H", "C", "C", "C", "C", "C", "C", "C", "C", "C", "C", "C", "C", "C", "C", "C", "C", "C", "C", "C", "C", "C", "C", "C", "C", "C", "C", "C", "C", "C", "C", "C", "C", "C", "C", "C", "C", "C", "C", "C", "C", "C", "C", "C", "C", "C", "C", "C", "C", "C", "C", "C", "C", "C", "C", "C", "C", "C", "C", "C", "C", "C", "C", "C", "C", "C", "C", "C", "C", "C", "C", "C", "C", "C", "C", "C", "C", "C", "C", "C", "C", "C", "C", "C", "C", "C", "C", "C", "C", "C", "C", "C", "C", "C", "C", "C", "C", "C", "C", "C", "C", "C", "C", "C", "C", "C", "C", "C", "C", "C", "C", "C", "C", "C", "C", "C", "C", "C", "C", "C", "C", "C", "C", "C", "C", "C", "C", "C", "C", "C", "C", "C", "C", "C", "C", "C", "C", "C", "C", "C", "C", "C", "C", "C", "C", "C", "C", "C", "C", "C", "C", "C", "C", "C", "C", "C", "C", "C", "C", "C", "C", "C", "C", "C", "C", "C", "C", "C", "C", "C", "C", "C", "C", "C", "C", "C", "C", "H", "H", "H", "H", "H", "H", "H", "H", "Rh", "Zr", "Rh", "Zr", "Zr", "Zr", "Rh", "Rh", "Zr", "Zr", "Zr", "Zr", "Rh", "Rh", "Zr", "Zr", "Zr", "Zr", "Rh", "Rh", "Zr", "Zr"], "cartesian_positions_angstrom": [[0.156, 1.89, -15.226], [1.204, 6.574, -15.038], [2.736, 0.445, -14.154], [3.59, 6.626, -14.234], [2.637, 3.552, -14.038], [0.102, 4.282, -14.043], [5.039, 4.369, -11.615], [3.787, 6.548, -11.609], [2.517, -0.014, -11.609], [2.532, 4.386, -11.602], [1.258, 6.543, -11.607], [3.782, 2.186, -11.609], [1.259, 2.181, -11.606], [0.006, 0.002, -11.608], [0.001, 4.364, -10.494], [1.258, 6.548, -10.502], [3.777, 6.546, -10.498], [2.52, 4.363, -10.487], [0.004, 0.002, -10.504], [1.262, 2.184, -10.499], [3.779, 2.187, -10.496], [2.52, 0.002, -10.49], [3.78, 5.093, -10.017], [2.518, 7.269, -10.019], [1.26, 5.094, -10.02], [-0.0, 7.271, -10.016], [1.261, 0.732, -10.017], [3.782, 0.732, -10.019], [0.005, 2.91, -10.018], [2.519, 2.908, -10.015], [3.778, 5.096, -8.465], [1.26, 5.095, -8.471], [2.517, 7.267, -8.47], [0.004, 7.27, -8.468], [1.26, 0.725, -8.468], [3.775, 0.726, -8.468], [2.518, 2.912, -8.468], [5.034, 2.912, -8.466], [2.518, 5.817, -7.954], [1.262, 7.995, -7.952], [2.518, 1.457, -7.96], [3.775, 3.64, -7.955], [3.776, 7.993, -7.957], [0.0, 1.455, -7.96], [1.26, 3.641, -7.956], [5.04, 5.817, -7.954], [2.518, 1.452, -6.419], [1.262, 7.997, -6.412], [3.778, 3.636, -6.415], [2.52, 5.818, -6.416], [0.0, 1.454, -6.418], [1.261, 3.635, -6.416], [3.778, 7.995, -6.415], [0.004, 5.819, -6.415], [5.037, 0.001, -5.9], [1.26, 2.18, -5.907], [3.78, 6.543, -5.898], [0.002, 4.364, -5.905], [2.519, 4.363, -5.903], [1.262, 6.545, -5.899], [2.522, 0.001, -5.903], [3.776, 2.18, -5.905], [1.261, 2.181, -4.366], [3.775, 6.542, -4.359], [2.518, 4.364, -4.363], [5.038, 0.0, -4.36], [5.034, 4.366, -4.364], [2.518, 0.0, -4.365], [1.259, 6.543, -4.362], [3.773, 2.182, -4.363], [3.776, 5.089, -3.847], [1.259, 5.091, -3.85], [0.001, 7.268, -3.85], [3.777, 0.727, -3.853], [2.516, 7.271, -3.848], [1.262, 0.727, -3.85], [-0.0, 2.909, -3.853], [2.517, 2.911, -3.849], [3.777, 5.088, -2.313], [1.259, 5.088, -2.313], [0.0, 7.268, -2.313], [3.777, 0.727, -2.313], [2.518, 7.268, -2.313], [1.259, 0.727, -2.313], [0.0, 2.907, -2.313], [2.518, 2.907, -2.313], [0.0, 5.814, -1.799], [2.518, 5.814, -1.799], [1.259, 7.995, -1.799], [0.0, 1.454, -1.799], [3.777, 7.995, -1.799], [2.518, 1.454, -1.799], [1.259, 3.634, -1.799], [3.777, 3.634, -1.799], [0.0, 5.814, -0.257], [2.518, 5.814, -0.257], [1.259, 7.995, -0.257], [0.0, 1.454, -0.257], [3.777, 7.995, -0.257], [2.518, 1.454, -0.257], [1.259, 3.634, -0.257], [3.777, 3.634, -0.257], [1.259, 6.541, 0.257], [3.777, 6.541, 0.257], [2.518, 8.722, 0.257], [1.259, 2.18, 0.257], [0.0, 0.0, 0.257], [3.777, 2.18, 0.257], [2.518, 4.361, 0.257], [0.0, 4.361, 0.257], [1.259, 6.541, 1.799], [3.777, 6.541, 1.799], [2.518, 8.722, 1.799], [1.259, 2.18, 1.799], [0.0, 0.0, 1.799], [3.777, 2.18, 1.799], [2.518, 4.361, 1.799], [0.0, 4.361, 1.799], [2.518, 7.268, 2.313], [0.0, 7.268, 2.313], [3.777, 0.727, 2.313], [2.518, 2.907, 2.313], [1.259, 0.727, 2.313], [0.0, 2.907, 2.313], [3.777, 5.088, 2.313], [1.259, 5.088, 2.313], [2.518, 7.266, 3.851], [0.0, 7.267, 3.85], [3.777, 0.728, 3.85], [2.518, 2.907, 3.851], [1.257, 0.728, 3.852], [-0.001, 2.909, 3.85], [3.775, 5.09, 3.85], [1.26, 5.088, 3.851], [2.517, 5.813, 4.366], [5.035, 1.456, 4.366], [3.776, 3.636, 4.365], [1.259, 7.995, 4.365], [1.258, 3.634, 4.365], [5.036, 5.812, 4.363], [3.777, 7.996, 4.364], [2.518, 1.454, 4.364], [2.516, 5.813, 5.904], [3.776, 3.632, 5.904], [0.002, 1.455, 5.904], [1.261, 3.632, 5.904], [1.259, 7.997, 5.905], [0.001, 5.815, 5.904], [3.778, 7.998, 5.905], [2.519, 1.455, 5.904], [3.775, 6.542, 6.418], [1.26, 6.544, 6.419], [0.002, 4.358, 6.417], [0.001, 0.003, 6.418], [2.519, 4.359, 6.416], [2.517, 0.001, 6.42], [3.779, 2.178, 6.417], [1.26, 2.179, 6.419], [1.257, 6.541, 7.958], [3.773, 6.54, 7.958], [2.516, 8.721, 7.961], [2.517, 4.361, 7.955], [-0.002, 0.001, 7.958], [5.035, 4.362, 7.96], [3.777, 2.182, 7.957], [1.257, 2.183, 7.958], [1.257, 0.729, 8.471], [3.775, 0.728, 8.471], [2.516, 7.266, 8.471], [2.517, 2.908, 8.472], [-0.001, 2.908, 8.473], [1.26, 5.088, 8.47], [3.774, 5.087, 8.471], [-0.002, 7.267, 8.466], [1.258, 0.728, 10.02], [3.774, 0.729, 10.021], [-0.0, 7.271, 10.015], [2.517, 7.269, 10.023], [2.516, 2.908, 10.019], [0.001, 2.91, 10.022], [3.775, 5.088, 10.023], [1.26, 5.085, 10.021], [-0.001, 1.454, 10.492], [0.001, 5.816, 10.493], [2.516, 5.816, 10.503], [1.257, 7.997, 10.502], [3.777, 7.997, 10.498], [3.776, 3.633, 10.499], [1.259, 3.633, 10.504], [2.516, 1.455, 10.5], [-0.002, 5.797, 11.608], [1.26, 8.001, 11.61], [3.772, 8.002, 11.611], [1.26, 3.64, 11.608], [0.004, 1.461, 11.611], [2.512, 1.456, 11.604], [2.515, 5.809, 11.625], [3.775, 3.644, 11.61], [2.41, 5.931, 14.029], [4.922, 6.65, 14.025], [3.96, 3.584, 14.22], [4.833, 1.044, 14.141], [1.312, 3.638, 15.026], [2.375, 8.317, 15.209], [1.213, 6.146, 16.518], [1.326, 1.494, 16.795], [3.714, 5.261, 16.532], [3.747, 2.373, 16.697], [4.76, 8.234, 17.19], [1.182, 3.872, 18.283], [4.973, 1.559, 19.267], [4.898, 6.235, 19.052], [2.474, 1.008, 19.348], [2.365, 6.791, 18.981], [3.657, 3.926, 20.028], [5.115, 8.286, 21.132], [3.505, 6.301, 21.523], [3.626, 1.669, 21.802], [1.083, 5.426, 21.626], [1.122, 2.535, 21.79]]}, "structure_relaxed_in_r2scan": {"lattice_angstrom": [[5.035, 0.0, 0.0], [0.0, 8.722, 0.0], [2.298, -2.218, 38.756]], "species": ["Zr", "Zr", "Zr", "Rh", "Zr", "Rh", "H", "H", "H", "H", "H", "H", "H", "H", "C", "C", "C", "C", "C", "C", "C", "C", "C", "C", "C", "C", "C", "C", "C", "C", "C", "C", "C", "C", "C", "C", "C", "C", "C", "C", "C", "C", "C", "C", "C", "C", "C", "C", "C", "C", "C", "C", "C", "C", "C", "C", "C", "C", "C", "C", "C", "C", "C", "C", "C", "C", "C", "C", "C", "C", "C", "C", "C", "C", "C", "C", "C", "C", "C", "C", "C", "C", "C", "C", "C", "C", "C", "C", "C", "C", "C", "C", "C", "C", "C", "C", "C", "C", "C", "C", "C", "C", "C", "C", "C", "C", "C", "C", "C", "C", "C", "C", "C", "C", "C", "C", "C", "C", "C", "C", "C", "C", "C", "C", "C", "C", "C", "C", "C", "C", "C", "C", "C", "C", "C", "C", "C", "C", "C", "C", "C", "C", "C", "C", "C", "C", "C", "C", "C", "C", "C", "C", "C", "C", "C", "C", "C", "C", "C", "C", "C", "C", "C", "C", "C", "C", "C", "C", "C", "C", "C", "C", "C", "C", "C", "C", "C", "C", "C", "C", "C", "C", "C", "C", "C", "C", "C", "C", "C", "C", "H", "H", "H", "H", "H", "H", "H", "H", "Rh", "Zr", "Rh", "Zr", "Zr", "Zr", "Rh", "Rh", "Zr", "Zr", "Zr", "Zr", "Rh", "Rh", "Zr", "Zr", "Zr", "Zr", "Rh", "Rh", "Zr", "Zr"], "cartesian_positions_angstrom": [[0.133, 1.884, -15.446], [1.299, 6.522, -15.392], [2.702, 0.382, -14.421], [3.643, 6.604, -14.473], [2.596, 3.556, -14.159], [0.049, 4.333, -14.364], [5.036, 4.364, -11.623], [3.782, 6.538, -11.62], [2.515, -0.008, -11.619], [2.522, 4.379, -11.62], [1.258, 6.536, -11.619], [3.785, 2.182, -11.62], [1.25, 2.182, -11.616], [0.002, -0.001, -11.615], [0.001, 4.361, -10.514], [1.259, 6.54, -10.516], [3.778, 6.54, -10.514], [2.518, 4.361, -10.506], [0.001, -0.0, -10.512], [1.259, 2.184, -10.508], [3.777, 2.184, -10.51], [2.518, 0.001, -10.506], [3.779, 5.086, -10.027], [2.519, 7.267, -10.03], [1.258, 5.087, -10.025], [0.0, 7.266, -10.029], [1.259, 0.73, -10.027], [3.778, 0.73, -10.027], [0.0, 2.911, -10.023], [2.519, 2.908, -10.024], [3.776, 5.092, -8.475], [1.26, 5.092, -8.475], [2.518, 7.269, -8.479], [0.001, 7.269, -8.48], [1.259, 0.724, -8.477], [3.777, 0.724, -8.477], [2.518, 2.907, -8.474], [5.036, 2.907, -8.474], [2.518, 5.817, -7.962], [1.259, 7.994, -7.963], [2.518, 1.452, -7.966], [3.777, 3.636, -7.966], [3.777, 7.992, -7.963], [0.0, 1.452, -7.966], [1.259, 3.637, -7.965], [5.036, 5.817, -7.963], [2.519, 1.453, -6.424], [1.259, 7.996, -6.421], [3.778, 3.633, -6.424], [2.517, 5.814, -6.42], [0.0, 1.455, -6.423], [1.26, 3.633, -6.423], [3.776, 7.996, -6.42], [0.0, 5.815, -6.42], [5.036, 0.002, -5.909], [1.26, 2.18, -5.91], [3.776, 6.542, -5.909], [0.001, 4.36, -5.911], [2.519, 4.359, -5.909], [1.259, 6.543, -5.908], [2.518, 0.002, -5.907], [3.777, 2.18, -5.908], [1.26, 2.18, -4.368], [3.776, 6.541, -4.368], [2.518, 4.362, -4.368], [5.036, -0.001, -4.367], [5.036, 4.362, -4.368], [2.518, 0.0, -4.366], [1.259, 6.541, -4.367], [3.776, 2.18, -4.366], [3.777, 5.088, -3.853], [1.259, 5.088, -3.853], [0.0, 7.267, -3.854], [3.777, 0.726, -3.854], [2.517, 7.268, -3.853], [1.259, 0.727, -3.854], [0.0, 2.907, -3.855], [2.518, 2.909, -3.853], [3.777, 5.088, -2.313], [1.259, 5.088, -2.313], [0.0, 7.268, -2.313], [3.777, 0.727, -2.313], [2.518, 7.268, -2.313], [1.259, 0.727, -2.313], [0.0, 2.907, -2.313], [2.518, 2.907, -2.313], [0.0, 5.814, -1.799], [2.518, 5.814, -1.799], [1.259, 7.995, -1.799], [0.0, 1.454, -1.799], [3.777, 7.995, -1.799], [2.518, 1.454, -1.799], [1.259, 3.634, -1.799], [3.777, 3.634, -1.799], [0.0, 5.814, -0.257], [2.518, 5.814, -0.257], [1.259, 7.995, -0.257], [0.0, 1.454, -0.257], [3.777, 7.995, -0.257], [2.518, 1.454, -0.257], [1.259, 3.634, -0.257], [3.777, 3.634, -0.257], [1.259, 6.541, 0.257], [3.777, 6.541, 0.257], [2.518, 8.722, 0.257], [1.259, 2.18, 0.257], [0.0, 0.0, 0.257], [3.777, 2.18, 0.257], [2.518, 4.361, 0.257], [0.0, 4.361, 0.257], [1.259, 6.541, 1.799], [3.777, 6.541, 1.799], [2.518, 8.722, 1.799], [1.259, 2.18, 1.799], [0.0, 0.0, 1.799], [3.777, 2.18, 1.799], [2.518, 4.361, 1.799], [0.0, 4.361, 1.799], [2.518, 7.268, 2.313], [0.0, 7.268, 2.313], [3.777, 0.727, 2.313], [2.518, 2.907, 2.313], [1.259, 0.727, 2.313], [0.0, 2.907, 2.313], [3.777, 5.088, 2.313], [1.259, 5.088, 2.313], [2.519, 7.268, 3.853], [-0.0, 7.268, 3.854], [3.777, 0.728, 3.853], [2.519, 2.907, 3.854], [1.259, 0.726, 3.854], [-0.001, 2.907, 3.853], [3.777, 5.088, 3.853], [1.259, 5.086, 3.853], [2.518, 5.814, 4.365], [5.036, 1.454, 4.368], [3.777, 3.634, 4.368], [1.259, 7.994, 4.367], [1.259, 3.632, 4.367], [5.037, 5.814, 4.366], [3.777, 7.996, 4.368], [2.517, 1.453, 4.368], [2.519, 5.813, 5.906], [3.777, 3.635, 5.908], [-0.0, 1.454, 5.909], [1.26, 3.633, 5.907], [1.259, 7.993, 5.908], [0.0, 5.813, 5.906], [3.777, 7.995, 5.909], [2.518, 1.454, 5.91], [3.777, 6.54, 6.42], [1.26, 6.539, 6.42], [0.001, 4.36, 6.422], [0.001, -0.0, 6.42], [2.518, 4.36, 6.422], [2.517, -0.0, 6.42], [3.777, 2.182, 6.422], [1.259, 2.18, 6.421], [1.259, 6.54, 7.961], [3.777, 6.544, 7.962], [2.519, 8.721, 7.961], [2.519, 4.359, 7.964], [-0.001, 0.0, 7.961], [5.034, 4.36, 7.964], [3.777, 2.18, 7.964], [1.259, 2.177, 7.963], [1.259, 0.723, 8.474], [3.777, 0.727, 8.476], [2.517, 7.268, 8.474], [2.516, 2.905, 8.476], [0.002, 2.905, 8.476], [1.259, 5.086, 8.473], [3.777, 5.09, 8.474], [0.001, 7.268, 8.474], [1.26, 0.726, 10.024], [3.776, 0.728, 10.026], [-0.001, 7.268, 10.023], [2.519, 7.266, 10.023], [2.519, 2.907, 10.025], [-0.001, 2.908, 10.026], [3.775, 5.086, 10.024], [1.261, 5.083, 10.024], [0.001, 1.453, 10.506], [0.001, 5.813, 10.5], [2.517, 5.813, 10.508], [1.259, 7.993, 10.505], [3.777, 7.995, 10.506], [3.776, 3.633, 10.514], [1.26, 3.631, 10.514], [2.517, 1.454, 10.514], [-0.0, 5.794, 11.613], [1.267, 7.994, 11.613], [3.768, 7.997, 11.616], [1.261, 3.636, 11.617], [0.003, 1.462, 11.619], [2.517, 1.456, 11.617], [2.518, 5.81, 11.618], [3.776, 3.639, 11.621], [2.469, 5.793, 14.236], [4.961, 6.594, 14.063], [3.91, 3.518, 14.348], [4.867, 1.018, 14.306], [1.219, 3.609, 15.27], [2.397, 8.244, 15.33], [1.07, 6.165, 16.589], [1.33, 1.403, 16.961], [3.634, 5.273, 16.683], [3.7, 2.38, 16.882], [4.682, 8.254, 17.322], [1.162, 3.91, 18.462], [5.031, 1.603, 19.436], [4.827, 6.294, 19.189], [2.528, 1.054, 19.538], [2.296, 6.838, 19.088], [3.657, 3.987, 20.168], [5.179, 8.367, 21.307], [3.485, 6.506, 21.665], [3.759, 1.734, 22.044], [1.117, 5.522, 21.744], [1.19, 2.625, 21.943]]}}], "notes_on_the_results": {"notes": ["the search could add or remove atoms at the chemical potentials given, as if from a reservoir, and the interface energy includes what that gained; had the two crystals been their only source, with pure elements left over, the same cells would give 0.93 J/m², or less if those elements reacted in turn"]}, "run_times": ["structure search with the learned potential PET-MAD (220 atoms): 978 s on 16 vCPUs (Intel Xeon).", "r²SCAN relaxation in our DFT code (220 atoms): 758 s on 16 vCPUs (Intel Xeon).", "r²SCAN single point in our DFT code (220 atoms): 1,036 s on 16 vCPUs (Intel Xeon)."]}